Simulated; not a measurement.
{"formula": "ZrNb3Co8", "space_group": "P3m1", "property": "magnetic ground state among collinear orders", "method": {"name": "r²SCAN", "program": "dft", "known_error": "On metals of V to Ni other than oxides and halides in our tests, it told rightly whether a magnet has a net moment or is an antiferromagnet in 82 of 96, made strong magnets' net moments 14% too large on average, and gave moments to 13 of 22 that have no magnetic order. Its competing phases and elements may have used any of our builds. Put on one zero, their energies agreed within 0.13 meV per atom in nine of ten, but about one magnetic run in fifty ended in another state."}, "notes": ["The moments are spins alone, and a site's is that within a sphere whose radius is about 0.4 of its atom's shortest bond.", "A label such as Nb1 counts that element's sites, in the structure's order.", "Moments that are too large can reverse the polarisation's sign, as they do in iron.", "r²SCAN puts the magnetic metals Cr, Fe and Co too low in energy beside many of their compounds, so one that has been made can seem unstable, most of all where that element is among its competing phases.", "In our tests r²SCAN made most magnetic metals' net moments too large, a few by over half. A weak moment can be several times too large, and even a large one may not be real."], "caution": "Some of these results are doubtful; see the notes after them.", "values": {"magnetic_order": "ferromagnetic", "kind_of_order_is_decided_in_this_method": true, "net_moment_μB_per_formula_unit": 12.1, "magnetisation_T": 0.89, "site_moments_μB": {"Zr": -0.31, "Nb1": 0.2, "Nb2": 0.37, "Nb3": -0.23, "Co1": 1.81, "Co2": 1.6, "Co3": 1.63, "Co4": 1.64}, "spin_polarisation_at_fermi_level_percent": -18, "list_of_orders": [{"order": "parallel spins", "energy_meV_per_magnetic_atom": 0}, {"order": "spins opposed in none of the Co2–Co3 pairs at 2.39 Å, none of the Co1–Co4 pairs at 2.41 Å, none of the Co1–Co3 pairs at 2.44 Å and all of the Co2–Co4 pairs at 2.45 Å", "energy_meV_per_magnetic_atom": 30}, {"order": "spins opposed in none of the Co2–Co3 pairs at 2.39 Å, none of the Co1–Co4 pairs at 2.41 Å, all of the Co1–Co3 pairs at 2.44 Å and none of the Co2–Co4 pairs at 2.45 Å", "energy_meV_per_magnetic_atom": 35}]}, "structure": {"cell": {"a": 4.823, "c": 7.889}, "sites": [["Zr", "1a", 0, 0, 0], ["Nb", "1a", 0, 0, 0.3878], ["Nb", "1b", "1/3", "2/3", 0.4889], ["Nb", "1b", "1/3", "2/3", 0.8573], ["Co", "1c", "2/3", "1/3", 0.4387], ["Co", "1c", "2/3", "1/3", 0.9411], ["Co", "3d", 0.4977, 0.5023, 0.186], ["Co", "3d", 0.8358, 0.1642, 0.6868]], "relaxed_in": "r²SCAN", "starting_structure": "a calculated one from the Alexandria database"}, "ground_state": {"method": "r²SCAN", "program": "dft", "energy_above_hull_meV_per_atom": 53}, "notes_on_the_results": {"notes": ["By their coarse meshes of k-points, the list's energies can be several meV off.", "The polarisation is averaged over about 0.1 eV, and is negative since it favours the minority spin.", "The opposed moments on Zr are too small to count in the order's name, and over 0.5 μB they would make it ferrimagnetic.", "This is the lowest state found from 21 collinear starts. The list's distances and energies, per Co, are from rougher runs with fewer k-points, on the structure relaxed from parallel spins. With the two compared states relaxed and with the full k-points, the best other state lies 25 meV per Co higher. The list leaves out further states, from +46 up."]}}